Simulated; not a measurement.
{"formula": "Ba3Sc2F12", "space_group": "P4/mbm", "property": "lattice thermal conductivity", "of": {"temperature_K": 300}, "method": {"name": "the phonons' Boltzmann equation with three-phonon, four-phonon and isotope scattering, and wave-like tunnelling between branches, on forces from r²SCAN", "program": "The DFT code, phono3py 4.13 and FourPhonon 1.3, with our own scripts for the force constants", "known_error": "In our test of r²SCAN near 300 K on 7 crystals with such strongly damped phonons, it was typically a factor of 1.4 from the measured value, and mostly too low."}, "notes": ["The crystal is taken as perfectly ordered, and any mixing of its elements on one kind of site, as in a solid solution, would usually lower the conductivity, and greatly if their masses differ widely.", "The conductivity is a mean over directions, for the perfect lattice as it is at 0 K, whether or not that survives to this temperature.", "The force constants were fitted to the forces in 44 randomly displaced supercells, with Born charges found by perturbation theory with r²SCAN.", "The strongest bonds set the cubic forces' share, which says little of a loosely held atom.", "The carriers' medians are weighted by the heat that each mode carries, and that of the free path needn't be the product of the other two. These medians follow whichever modes still carry the heat, so more scattering can raise them.", "Branches are counted from the lowest at each wavevector.", "The phonons' mesh has 175 wavevectors, and a listed mode's share of the heat is that of all its equivalent wavevectors together. The modes nearest Γ also stand for the longer waves that the mesh misses, so their shares, and those of the lowest frequencies, depend on the mesh.", "Tunnelling between branches is in the conductivity, and is left out of the shares of the heat and of the medians.", "The grains' walls are taken to scatter every phonon. The values by axis within one grain have the bulk crystal's tunnelling.", "An element's sites are numbered in the order in which the structure lists them.", "Wavevectors q are in the reciprocal axes of the conventional cell.", "The remaining notes are on the crystal's structure and ground state.", "The gap of a halide in r²SCAN is typically 25 to 35% too narrow, by our tests."], "caution": "Some of these results are doubtful; see the notes after them.", "values": {"conductivity_W_per_m_K": 1.9, "conductivity_by_axis_W_per_m_K": {"a": 1.8, "b": 1.8, "c": 2.0}, "isotopically_pure_conductivity_W_per_m_K": 1.9, "conductivity_in_100_nm_grains_W_per_m_K": 1.6, "conductivity_by_axis_within_one_100_nm_grain_W_per_m_K": {"a": 1.5, "b": 1.5, "c": 1.8}, "frequency_below_which_heat_is_carried_in_100_nm_grains_cm-1": {"50%": 53, "90%": 278}, "percent_of_heat_by_the_lowest_three_branches_in_100_nm_grains": 52, "lattice_thermal_diffusivity_mm2_per_s": 0.77, "isochoric_heat_capacity_MJ_per_m3_K": 2.45, "heat_carriers": {"median_free_path_nm": 13, "median_speed_km_per_s": 2.2, "median_lifetime_ps": 5.4, "percent_of_heat_capacity_that_carries_half_the_heat": 0.83}, "frequency_below_which_heat_is_carried_cm-1": {"50%": 45, "90%": 252}, "percent_of_heat_by_frequency_cm-1": {"0 to 50": 56, "50 to 100": 19, "100 to 150": 7, "150 to 200": 4, "200 to 250": 3, "250 to 300": 3, "300 to 350": 2, "350 to 400": 2, "over 400": 4}, "percent_of_heat_by_branch": {"1": 20, "2": 21, "3": 18, "4": 5, "5": 2, "6": 1, "7 to 102": 32}, "modes_that_carry_the_most_heat": [{"branch": 3, "at": "q = (1/5, 0, 0)", "equivalent_wavevectors": 4, "frequency_cm-1": 33, "speed_km_per_s": 4.3, "lifetime_ps": 17, "percent_of_heat": 6.7}, {"branch": 1, "at": "q = (1/5, 0, 0)", "equivalent_wavevectors": 4, "frequency_cm-1": 16, "speed_km_per_s": 2.2, "lifetime_ps": 52, "percent_of_heat": 5.5}, {"branch": 2, "at": "q = (1/5, 0, 1/7)", "equivalent_wavevectors": 8, "frequency_cm-1": 29, "speed_km_per_s": 2.5, "lifetime_ps": 20, "percent_of_heat": 5.5}, {"branch": 3, "at": "q = (0, 0, 1/7)", "equivalent_wavevectors": 2, "frequency_cm-1": 42, "speed_km_per_s": 4.7, "lifetime_ps": 12, "percent_of_heat": 3.8}, {"branch": 1, "at": "q = (1/5, 1/5, 1/7)", "equivalent_wavevectors": 8, "frequency_cm-1": 32, "speed_km_per_s": 2.2, "lifetime_ps": 16, "percent_of_heat": 3.0}, {"branch": 3, "at": "q = (1/5, 1/5, 0)", "equivalent_wavevectors": 4, "frequency_cm-1": 43, "speed_km_per_s": 3.9, "lifetime_ps": 9.6, "percent_of_heat": 2.9}, {"branch": 1, "at": "q = (1/5, 0, 1/7)", "equivalent_wavevectors": 8, "frequency_cm-1": 25, "speed_km_per_s": 2.1, "lifetime_ps": 12, "percent_of_heat": 2.4}, {"branch": 4, "at": "q = (1/5, 1/5, 1/7)", "equivalent_wavevectors": 8, "frequency_cm-1": 57, "speed_km_per_s": 3.9, "lifetime_ps": 4.1, "percent_of_heat": 2.3}], "heat_capacity_weighted_anharmonic_linewidth_percent_of_frequency": 4.2, "cubic_forces_at_classical_thermal_displacements_percent_of_harmonic": 18, "four_phonon_percent_of_heat_carrying_phonons_scattering": 9, "tunnelling_percent_of_conductivity": 24}, "structure": {"cell": {"a": 9.49, "c": 5.575}, "sites": [["Ba", "2a", 0, 0, 0], ["Ba", "4h", 0.1792, 0.6792, 0.5], ["Sc", "4g", 0.3681, 0.8681, 0], ["F", "4f", 0, 0.5, 0.2177], ["F", "4g", 0.2124, 0.7124, 0], ["F", "16l", 0.0567, 0.2298, 0.2527]], "relaxed_in": "r²SCAN", "starting_structure": "a calculated one from the Materials Cloud three-dimensional crystals database, as copied in the data set Massive Atomic Diversity"}, "ground_state": {"method": "r²SCAN", "program": "dft", "energy_above_hull_meV_per_atom": 0, "magnetic_order": "none"}, "notes_on_the_results": {"notes": ["The conductivity would be 8% higher without four-phonon scattering, and unchanged in the relaxation-time approximation.", "Our own correction for the longest sound waves, which phono3py's mesh samples poorly, gives 12% of the conductivity.", "Tunnelling isn't calculated again for the mean values without four-phonon scattering, with one isotope of each element and in grains, but is held at 0.45 W/(m K).", "By the fitted force constants, the lowest optical mode at Γ is 47 cm⁻¹, moving the atoms mostly perpendicular to c, with 53% of its kinetic energy on F (28% on F2 and 25% on F3) and 43% on Ba (43% on Ba2); and the lowest mode of the waves that double the cell, at X, is 37 cm⁻¹, moving the atoms mostly perpendicular to c, with 58% of its kinetic energy on Ba (40% on Ba2 and 18% on Ba1), 31% on F (19% on F3) and 12% on Sc. Under 40 cm⁻¹ the fit can be off by tens of cm⁻¹, and can hide a weak instability.", "At 300 K its phonons are strongly damped. Heat then also shifts their frequencies, which is left out, and can change the value by a third or more.", "A separate calculation of its harmonic spectrum, by frozen waves, found no imaginary mode at its own wavevectors."]}, "run_times": {"this_property": ["Drawing of randomly displaced supercells: 3 s on 4 vCPUs (AMD EPYC).", "r²SCAN single point, 48 runs: from 12 s (102 atoms, 3 k-points) to 73 s (170 atoms, 4 k-points) on 16 vCPUs (AMD EPYC), summing to 21 min.", "r²SCAN DFPT permittivity and Born charges with their ground state (34 atoms, 16 k-points, further k-points of its own for the field's response): 18 s on 16 vCPUs (AMD EPYC).", "phono3py and FourPhonon, phonon Boltzmann transport with three-phonon scattering and randomly sampled four-phonon processes, after a fit of force constants to given forces (34 atoms, 175 three-phonon q-points): 3.7 min on 16 vCPUs (AMD EPYC).", "Together these used 6.6 vCPU-hours."]}}